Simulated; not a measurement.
{"formula": "NaSn(C2O4)F·H2O", "space_group": "P-1", "property": "Bader charges", "method": {"name": "r²SCAN+rVV10, with Bader's analysis of the density", "program": "our DFT code", "known_error": "In our tests on over 100 crystals, our DFT code's and VASP's mean charges of an element differed by 0.01 e in the median, and by about 0.3 e at most, in perchlorates, where our DFT code's match a calculation with all the electrons."}, "notes": ["A Bader charge is not an oxidation state: in a salt it's usually smaller, and in an alloy it also counts how the atoms share the space.", "Our own script averages the atoms' charges, and gives any maximum of the density on a bond between two like atoms of a non-metal or metalloid to those atoms.", "The values leave out spin–orbit coupling.", "The remaining notes are on the crystal's structure and ground state.", "The gap in r²SCAN+rVV10 is typically 20 to 30% too narrow, by our tests."], "caution": "The crystal's structure or ground state is in some doubt; see the notes after the results.", "structure": {"cell": {"a": 5.938, "b": 6.937, "c": 8.147, "alpha": 109.72, "beta": 108.01, "gamma": 97.42}, "sites": [["Na", "2i", 0.0843, 0.2576, 0.4847], ["Sn", "2i", 0.0822, 0.239, 0.9572], ["H", "2i", 0.3021, 0.7051, 0.8094], ["H", "2i", 0.369, 0.683, 0.633], ["C", "2i", 0.3711, 0.7765, 0.3585], ["C", "2i", 0.4756, 0.8154, 0.2168], ["O", "2i", 0.1432, 0.7642, 0.3197], ["O", "2i", 0.2492, 0.6235, 0.675], ["O", "2i", 0.2979, 0.1522, 0.7388], ["O", "2i", 0.322, 0.8082, 0.066], ["O", "2i", 0.4876, 0.2396, 0.5021], ["F", "2i", 0.0336, 0.0846, 0.1766]], "relaxed_in": "r²SCAN+rVV10", "starting_structure": "a measured one from the Crystallography Open Database"}, "values": {"mean_charges_e": {"Na": 0.9, "Sn": 1.52, "H": 0.62, "C": 1.74, "O": -1.27, "F": -0.79}, "mean_basin_volumes_Å3": {"Na": 8.5, "Sn": 24.9, "H": 2.0, "C": 4.8, "O": 16.6, "F": 14.2}}, "ground_state": {"method": "r²SCAN+rVV10", "program": "our DFT code", "energy_above_hull_meV_per_atom": 109, "magnetic_order": "none"}, "notes_on_the_results": {"notes": ["The remaining notes are on the crystal's structure and ground state.", "Its volume ends 6% smaller than in the measured structure from which it began."]}, "run_times": {"this_property": ["Our DFT code, r²SCAN+rVV10 single point with Bader charges (24 atoms, 175 k-points): 29 s on 16 vCPUs (AMD EPYC)."]}}